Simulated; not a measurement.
{"formula": "CaZrO3", "space_group": "Pnma", "property": "point defect", "of": {"defect": "Ca on Zr's site"}, "method": {"name": "r²SCAN supercell at one k-point, searched from several starting structures in PBEsol, relaxed in VASP, given its energies by single points in our DFT code, corrected for its size, and set against HSE06's band edges, with VASP's changes of energy in a larger supercell of 200 atoms", "program": "VASP 6.6.1 for the supercells' structures, with our DFT code for their energies, our DFT code for the band edges and the permittivity, and pydefect 0.10.1 for the correction", "known_error": "This sort of defect wasn't checked systematically, but donors' levels deeper than 0.1 eV were 0.4 eV from measured ones on average, and anion vacancies' 0.6 eV, and localised holes were up to 0.8 eV too deep; formation energies were 0.5 eV off for Schottky and Frenkel pairs, nearly all in halides, and a like calculation of neutral oxygen vacancies was 0.8 eV off; those tests had no larger supercell. All those tests but the oxygen vacancies' had VASP's energies for the supercells, and not our DFT code's. The cells weren't relaxed again in our DFT code, which would usually change the energies only slightly. A capture's relaxation and emission peak are more sensitive to that."}, "notes": ["Charges from +4 to −2 were calculated, in a supercell of 80 atoms whose images lie 11.2 Å apart. There, at one mean-value k-point, away from Γ, VASP relaxed 52 defect structures with PBEsol, and then, with r²SCAN, the best at each charge that the defect held. A relaxation stops, often at its first step in the second functional, once it is predicted to gain under 4 meV more in the first or 8 meV in the second, and that gain is counted. One that runs out of steps may have up to 50 meV left. The size correction (after Kumagai and Oba) uses a static permittivity of 29 to 53 by axis.", "This Ca has no valence electron left to give once the defect's charge is −2, so at +2 the further holes are on the host's atoms, some of which may have formed a new bond. Only the nearest neighbours are listed, so longer bonds may be left out. HSE06 often makes so wide a gap too narrow, by a few tenths of an eV or, in the widest, by over 2 eV, so levels may lie further from one edge or both than is given, and one just inside the true gap may be missed. The edges' error also passes into the formation energies of charged states, and of those with a shallow or localised carrier.", "The remaining notes are on the crystal's structure and ground state.", "The gap in r²SCAN is typically 20 to 30% too narrow, by our tests."], "caution": "The crystal's structure or ground state is in some doubt; see the notes after the results.", "structure": {"cell": {"a": 5.771, "b": 8.013, "c": 5.579}, "sites": [["Ca", "4c", 0.0516, 0.25, 0.4862], ["Zr", "4a", 0, 0, 0], ["O", "4c", 0.4583, 0.25, 0.6078], ["O", "8d", 0.2002, 0.5573, 0.6975]], "relaxed_in": "r²SCAN", "starting_structure": "a measured one from the Crystallography Open Database"}, "values": {"host_band_gap_eV": 5.64, "stable_charges": [2, -1, -2], "further_charges_may_be_stable": true, "transition_levels": [{"charges": "+2/-1", "above_valence_band_eV": 0.93, "below_conduction_band_eV": 4.71}, {"charges": "-1/-2", "above_valence_band_eV": 1.29, "below_conduction_band_eV": 4.35, "kind": "hole localised at the defect"}], "formation_energy_with_fermi_level_at_valence_band_top_eV": {"+2": 1.89, "0": null, "-1": 4.69, "-2": 5.98}, "formation_energy_with_fermi_level_in_mid_gap_eV": 0.34, "growth_for_these_energies": {"favours_the_defect": "most", "chemical_potentials_from_elements_at_0_K_eV": {"Ca": -5.38, "Zr": -9.29}, "in_equilibrium_with": ["O₂ gas at 1000 K and 1 bar", "solid Ca₂ZrO₄ (structure by analogy)"]}, "opposite_growth": {"chemical_potentials_from_elements_at_0_K_eV": {"Ca": -1.3, "Zr": -0.38}, "in_equilibrium_with": ["solid Ca₂Zr₇O₁₆ (structure by analogy)", "solid ZrO (structure by analogy)"], "adds_to_formation_energy_eV": 4.82}, "unpaired_electrons": {"+2": 0, "-1": 1, "-2": 0}, "capture_of_a_carrier": {"charge_before": -1, "captures": "electron", "zero_phonon_line_eV": 4.35, "relaxation_energy_eV": 1.32, "mean_phonon_energy_meV": 53, "huang_rhys_factor": 25.0, "classical_barrier_to_nonradiative_capture_eV": 1.75, "emission_peak_if_radiative_eV": 3.03, "emission_width_at_300_K_eV": 0.71}}, "ground_state": {"method": "r²SCAN", "program": "our DFT code", "energy_above_hull_meV_per_atom": 0, "magnetic_order": "none"}, "notes_on_the_results": {"notes": ["Aligned by the mean electrostatic potential, HSE06's valence-band top lies 0.73 eV below r²SCAN's, and its conduction-band bottom 0.34 eV above r²SCAN's, whose gap is 4.57 eV with the supercell's settings. Unless it is said below, a deep level stays put while those edges move, so its depth changes by that edge's shift.", "The formation energies and levels are from single points in our DFT code with r²SCAN, at the same k-point, on the structures that VASP relaxed: the perfect cell's and the defect's at charges of +4, +3, +2, +1, 0, −1 and −2, and also as the trapped hole distorts it. The elements' energies are our DFT code's too, as the chemical potentials are. The structures, the spins, the orbitals that decide which states count, the changes in the larger supercell and the relaxation that follows a capture are VASP's. So are r²SCAN's own gap and band edges above, and the energy by which the perfect crystal traps a carrier, which therefore compares only roughly with the energies here.", "With r²SCAN, VASP also relaxed the states that are stable or nearly so in a larger supercell, of 200 atoms whose images lie 14.9 Å apart, and corrected them likewise. That changed their energies by +0.01 eV at +2, −0.01 eV at 0, −0.02 eV at −1 with the hole trapped and −0.01 eV at −2. The results include those changes, while the structures, the relaxation that follows a capture and any other state's energy are the first cell's. Counting from the valence-band top, the first cell alone gave (+2/−1) unsettled at 0.94 eV; (−1/−2) at 1.29 eV.", "The level (+2/−1) is where those two charges cross, but the charge +1 may be stable between them, since its electron might trap itself in so polar a crystal, and no distortion that would trap it was calculated. At the level (−1/−2) the hole is localised on a single O (one with 3 Ca and 1 Zr neighbours). Its energy is taken from the orbital that it empties, in the distorted cell with that orbital filled, since r²SCAN would spread it out, and moves with the valence-band top from r²SCAN to HSE06.", "At a charge of −2, it has 6 O at 2.24 to 2.27 Å, where Zr had 6 O at 2.10 Å. At a charge of +2, it has 6 O at 2.20 to 2.56 Å, where Zr had 6 O at 2.10 Å, and one O atom has moved 1.9 Å off its site. At a charge of −1 the defect has the localised hole. 67% of its orbital is on one O, with 20% on another O nearby. The first O's bond to Zr, of 2.00 Å, lengthens by 0.16 Å, and its 3 bonds to Ca, of 2.25 to 2.35 Å, lengthen by between 0.02 and 0.12 Å.", "At a charge of 0 it or the atoms near it can rearrange, but the best such structure that was found didn't come out stable: it has 6 O at 2.17 to 2.26 Å, where Zr had 6 O at 2.10 Å, and 2 O atoms have moved 0.7 to 0.9 Å off their sites.", "At a charge of −1 the defect can capture an electron from the conduction-band bottom, which frees 4.35 eV. The atoms then move, by 3.1 amu^½ Å in mass-weighted distance, and give 1.32 eV to phonons, so the emission peaks at 3.03 eV. Of that relaxation, 0.37 eV is the correction for the cell's size, mostly for the ions' polarisation beyond it. The motion and its forces are only those within the cell. By the forces that set off that motion, the phonons' mean energy is 53 meV, and so the Huang–Rhys factor is 25. That makes the band 0.62 eV wide at half its height in the cold, and 0.71 eV at 300 K. The two states' parabolas cross 1.7 eV up, which is the classical barrier to capture without light. Any error in HSE06's gap passes into these energies. Stiff modes rule the phonons' mean energy, so the Huang–Rhys factor is a lower bound. In our tests in GaN, this method's emission peaks were 0.15 to 0.9 eV too low.", "States at a charge of +3 and +1 aren't counted, since this method can't put a further, loosely held hole on the same footing as the trapped first one.", "By this method a hole also traps itself in the perfect crystal, by 0.69 eV, so no more than the rest of its depth binds it to the defect.", "O₂ is taken as no richer than at 1000 K and 1 bar, and all else is at 0 K. With the Fermi level near enough to the conduction-band bottom its energy is below zero, so it would form until it had pushed the Fermi level back.", "With two or more holes, this defect may have a lower structure than the search found, since two O atoms can then bond, and not every pair was tried. So the values that this is likeliest to change aren't given, and the others are for the structures that were found.", "The remaining notes are on the crystal's structure and ground state.", "Learned potentials relaxed some other structures of this formula and put them higher, and DFT didn't calculate them, so one may still be lower."]}, "run_times": {"this_property": ["Our DFT code, r²SCAN single point, 10 runs: from 9 s (20 atoms, 36 k-points) to 3.2 min (80 atoms, 1 k-point, spin-polarised, charged cell) on 4 vCPUs (Intel Xeon), summing to 14 min.", "Our DFT code, HSE06 single point with band energies (20 atoms, 24 k-points, bands at 5 k-points): 79 s on 16 vCPUs (Intel Xeon).", "Our DFT code, r²SCAN single point with band energies, 2 runs (20 atoms, 90 k-points): 9 s (bands at 4 k-points) and 73 s (bands at 14 k-points) on 4 vCPUs.", "Our DFT code, r²SCAN DFPT Γ-point phonons, permittivity and Born charges with their ground state (20 atoms, 36 k-points, further k-points of its own for the field's response): 32 s on 16 vCPUs (AMD EPYC).", "pydefect, finite-size charge corrections, 56 runs: 2 to 5 s each on 4 vCPUs, summing to 2.3 min.", "Its runs, timed or not, include those on the perfect crystal, and any on an element, but not those behind its hull of competing phases."]}}